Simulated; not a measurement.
{"series": "SiH3N(CH3)2* → SiH2N(CH3)2* + H* on MnP-type RhSi(011)", "what_changes": "the layer that covers the face", "about": "These values are gathered from the members' own records, and the series may have further members that aren't given here. A pair of members is compared in the methods that have both. The methods disagree on it if two put it in opposite orders, each by more than any stated margin, and it's otherwise too close to tell if one is within that margin. Signs are counted likewise. A percentage is null where the mean size is within the margin. Agreement between methods doesn't show that they're right.", "quantities": [{"quantity": "the top above the free molecule, in eV", "methods_and_checks": ["Plane-wave PAW DFT. rev-vdW-DF2 made the structures and vibrations, from starts that learned potentials proposed, and r²SCAN+rVV10, optB88-vdW and RPBE are single points on those structures. optB88-vdW is close kin to rev-vdW-DF2, so their agreement shows little. RPBE has no dispersion, so it binds large fragments too weakly, to the slab and to each other. A star marks what is adsorbed. Energies are electronic, with no zero-point energy unless they say so. PET-MAD ran with D3 dispersion. A covered cell keeps its whole layer, and no barrier to getting through that is counted. Against 15 barriers of small molecules on Ru, Rh, Ir and NiAl, derived from measurements (three are those of functionals that match molecular beams, one of them RPBE), the mean absolute error was 0.41 eV (46% of the mean size) in rev-vdW-DF2, 0.50 (55%) in r²SCAN+rVV10, 0.35 (39%) in optB88-vdW and 0.16 (18%) in RPBE. On average rev-vdW-DF2 put the 7 from the gas 0.56 eV (77%) too low, the 5 splittings on the surface 0.29 eV (31%) too low and the 3 recombinations 0.28 eV (22%) too high. In rev-vdW-DF2, 29 differences between them of over 0.2 eV (0.87 on average) were 58% off, and 86% had the right sign. So rev-vdW-DF2 missed our pass mark (0.2 eV and 25%, with differences under 50% off and 85% right in sign). RPBE met it. Trends between faces are barely tested. No measured case had a halogen, a precursor or a large ligand, or was on Mo or a silicide. That check is of clean faces. Among spectators only two values were checked, water's binding among O on Ru and CO's barrier to burning among O on Rh (with 0.44 of a layer, against the measured 0.5), and the mean absolute error was 0.18 eV (20% of the mean size) in rev-vdW-DF2, 0.33 (37%) in r²SCAN+rVV10, 0.18 (21%) in optB88-vdW and 0.27 (30%) in RPBE. These are too few for a pass."], "members": [{"member": "none", "rev-vdW-DF2": -1.71, "r²SCAN+rVV10": -1.92, "optB88-vdW": -1.63, "RPBE": -0.54}, {"member": "CH2CHCH2*, 6 in the cell, or 3.8 a nm²", "note": "Its own record lists doubts. ", "r²SCAN+rVV10": -0.83, "optB88-vdW": -0.8, "RPBE": 0.31}, {"member": "PF3*, 6 in the cell, or 3.8 a nm²", "note": "Its own record lists doubts. ", "rev-vdW-DF2": -0.86, "r²SCAN+rVV10": -1.05, "optB88-vdW": -0.85, "RPBE": 1.02}, {"member": "Cl*, 12 in the cell, or 7.6 a nm²", "note": "Its own record lists doubts. ", "rev-vdW-DF2": -0.92, "r²SCAN+rVV10": -1.06, "optB88-vdW": -0.76, "RPBE": 1.34}, {"member": "F*, 16 in the cell, or 10.1 a nm²", "note": "Its own record lists doubts. ", "rev-vdW-DF2": -0.79, "r²SCAN+rVV10": -0.83, "optB88-vdW": -0.85, "RPBE": 0.35}, {"member": "Si*, 20 in the cell, or 12.6 a nm²", "note": "Its own record lists doubts.", "rev-vdW-DF2": -0.49, "optB88-vdW": -0.42, "RPBE": 0.81}]}]}